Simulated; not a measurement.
{"material": "amorphous SiO₂/largely crystalline HfO₂ with an oxide layer of Th, at 10.9×10¹⁴ cations/cm²", "family": "thinner and thicker dipole layers between amorphous silica and largely crystalline hafnia", "design": {"dopant": "Th", "codopant": null, "share": 50, "cations": 12}, "added_cations_1e14_per_cm2": {"Th": 10.88}, "method": "Learned potentials made this structure. NEP89 quenched the two films, and PET-MAD relaxed them, and then, with every mass set to 25 u, melted the middle of the stack at 5000 K, held it at 3200 K for 4.5 ps, cooled it to 1400 K in 9 ps and then to 100 K, and relaxed it. r²SCAN at 500 eV (PAW, Γ point, dipole correction) then relaxed it for up to 12 steps, towards 0.12 eV/Å. Atoms tagged 0 stayed where the potentials put them, and those tagged 2 moved as one body. The undoped stacks' and crystalline oxides' values were calculated beforehand in the DFT code, with the same PAW files. A threshold shift is the vacuum step of a blank, which is the same stack with a layer of HfO₂, less this stack's. The blank's layer has as many cations as this one. What HSE06 adds to the blank is taken from a blank with eight. No cell was tested for whether bonds still join the silica to the hafnia.", "check_against_measurements": "At this dose the method failed its check. With La, Al and Y, mean shifts from the blank were 0.37 V off, where predicting no shift gives 0.29, though the three came out in the measured order. From the stack with no layer, which wasn't the check's zero, they were 0.20 V off. The measured values were interpolated or scaled from other doses, and the other elements and quantities are unchecked at this one. No measured shift was compared for Th.", "limits": "There is no silicon channel, gate metal or fixed charge, and the layer was put at the interface by hand. The potentials have no explicit long-range electrostatics. PET-MAD's energies favour large dipoles more than r²SCAN's do, so it probably exaggerates differences between layers. The slab's free faces can set its gap. The melt's height is fixed by an assumed volume for each oxide, which the added thickness mostly repeats.", "note": "This is one small glass. Its step scatters from glass to glass by 0.6 to 1.2 V, depending on the layer, so only the mean of many is a prediction. A state's shares are as the DFT code divides it among the atoms, and another division would give other shares.", "zero_of_the_shifts": "The blank only adds HfO₂ to HfO₂, which should shift nothing, yet its vacuum step lies 0.41 ± 0.05 V from that of the stack with no layer, for an unknown cause. So the zero of these shifts is unsure by about that much, and those from the blank were mostly more negative than the measured ones.", "threshold_shift_of_all_cells_V": {"mean": -0.515, "standard_error": 0.069, "cells": 127, "mean_from_the_stack_with_no_layer": -0.105}, "r2SCAN": {"vacuum_step_hafnia_less_silica_eV": -1.415, "slab_gap_eV": 3.955, "highest_filled_state_shares": {"O": 0.94, "Si": 0.02, "Hf": 0.0, "Th": 0.04}, "lowest_empty_state_shares": {"O": 0.39, "Si": 0.0, "Hf": 0.59, "Th": 0.02}, "threshold_shift_V": 0.069, "largest_force_left_eV_per_angstrom": 0.087, "dopants": {"Th": {"effective_coordination_number": 5.74, "oxygen_bond_angstrom": 2.352, "share_of_its_oxygens_on_Si": 0.38, "share_of_its_oxygens_on_Hf": 0.57}}, "Si_O_Si_bridges": 39, "oxygens_on_one_Si": 18, "O_O_bonds": 0}, "HSE06_on_that_structure": {"vacuum_step_hafnia_less_silica_eV": -1.531, "slab_gap_eV": 5.014}, "structure_from_the_learned_potentials": {"cell_angstrom": [10.5, 10.5, 31.0], "elements": "O Si Si Si O O O Si O O O O O O O Si O O Si Si O O Si O O Si O O Si O Si O Si O Si O O O Si O O O O O Si Si O O O Si O O O O Si O O Si O O O O O Si O Si O Si Si Si O O O O Hf O O O Hf Hf O Hf O Hf Hf O O Hf O O O O Hf O O O O Hf Hf O O O Hf O O Hf O O O O Hf O Hf Hf O O Hf Hf Hf O O O O O O O O O Hf O O Hf Hf Hf Hf O O O O Hf O O O O Th O O O Th Th O Th O O O O O Th O O O Th O O O O O Th Th O Th O Th O Th O O Th O O", "tags": "000101011001010100111011011100010111100000010000100101010111101011000101121212111112222212121112122222221121222112121211212212111121221211222111111111111111111111111111111111111111", "positions_angstrom": [[7.743, 0.365, 5.373], [9.655, 6.299, 7.992], [7.18, 1.645, 6.248], [8.419, 6.747, 10.917], [1.966, 5.513, 5.575], [2.856, 4.148, 9.527], [10.245, 7.582, 7.207], [2.31, 9.414, 10.21], [2.376, 1.917, 10.711], [6.762, 8.245, 5.179], [7.498, 1.3, 7.826], [9.515, 6.926, 12.094], [8.402, 5.485, 7.341], [3.49, 0.14, 13.615], [0.429, 5.288, 7.914], [8.089, 0.509, 17.298], [3.124, 0.401, 6.6], [3.268, 7.054, 7.338], [10.088, 6.044, 13.306], [7.244, 2.274, 13.802], [6.301, 9.975, 12.406], [9.973, 4.476, 5.622], [3.917, 5.034, 10.454], [3.697, 10.198, 10.623], [5.882, 6.712, 7.166], [6.403, 4.522, 11.976], [7.526, 8.075, 11.015], [7.093, 10.331, 9.941], [1.796, 0.036, 7.47], [5.55, 1.588, 6.049], [4.544, 6.226, 7.924], [2.149, 8.267, 11.328], [3.195, 3.532, 8.016], [9.208, 6.634, 9.507], [9.088, 2.953, 15.95], [0.483, 1.488, 12.926], [9.426, 10.121, 17.459], [1.057, 1.199, 8.364], [6.973, 10.341, 8.375], [4.412, 6.795, 5.039], [4.245, 4.676, 7.542], [9.366, 8.758, 5.188], [4.045, 2.17, 8.125], [3.058, 5.363, 11.772], [7.913, 9.271, 5.768], [8.308, 4.665, 5.944], [7.144, 5.593, 5.14], [2.264, 9.379, 8.515], [9.392, 6.289, 14.761], [2.872, 6.86, 5.76], [5.365, 10.351, 8.017], [4.531, 6.259, 9.555], [7.734, 9.245, 7.417], [10.287, 9.639, 13.787], [6.051, 6.814, 5.554], [10.451, 2.47, 10.37], [7.751, 3.126, 5.918], [7.493, 9.66, 11.355], [8.922, 10.31, 11.723], [0.946, 10.317, 10.537], [8.442, 1.196, 13.741], [1.903, 3.441, 7.004], [7.468, 5.46, 11.19], [0.908, 4.65, 6.481], [5.782, 1.614, 14.031], [9.708, 0.442, 13.028], [0.64, 10.018, 6.498], [0.274, 8.526, 6.007], [4.538, 0.976, 7.167], [0.997, 1.33, 9.97], [1.712, 7.989, 5.37], [7.169, 0.122, 16.031], [5.985, 0.467, 22.356], [2.13, 5.757, 24.139], [9.898, 2.187, 21.806], [10.103, 2.262, 23.933], [1.244, 4.918, 17.79], [2.131, 9.257, 24.142], [4.453, 2.274, 21.863], [4.347, 5.57, 21.839], [5.793, 1.966, 20.343], [9.908, 5.921, 21.907], [8.74, 0.489, 22.077], [3.597, 9.256, 25.54], [6.261, 0.513, 24.438], [7.376, 2.264, 24.14], [4.848, 5.762, 23.955], [6.261, 7.511, 24.438], [8.327, 2.553, 20.474], [4.892, 0.51, 25.912], [7.743, 4.88, 18.462], [7.707, 4.013, 25.956], [9.931, 9.269, 21.732], [8.344, 5.206, 20.851], [2.507, 0.162, 18.552], [7.374, 9.262, 24.143], [8.498, 9.329, 20.235], [3.596, 2.256, 25.54], [8.853, 2.261, 25.52], [10.146, 7.511, 25.887], [7.705, 0.514, 25.955], [10.102, 5.76, 23.933], [3.596, 5.756, 25.537], [4.848, 9.262, 23.956], [0.819, 7.516, 22.234], [7.268, 0.482, 20.659], [2.448, 7.506, 25.956], [0.196, 4.025, 22.208], [2.449, 4.006, 25.955], [4.892, 7.508, 25.913], [1.017, 0.506, 24.421], [3.299, 2.3, 19.925], [1.973, 7.317, 20.309], [1.017, 4.006, 24.418], [0.914, 9.256, 20.181], [2.448, 0.506, 25.961], [6.706, 3.887, 20.063], [8.853, 5.76, 25.52], [1.895, 0.82, 20.318], [2.929, 7.759, 18.532], [10.147, 4.008, 25.888], [5.78, 9.428, 20.282], [10.144, 0.511, 25.888], [4.892, 4.01, 25.914], [5.947, 7.53, 22.285], [4.849, 2.263, 23.957], [0.27, 6.137, 20.07], [5.554, 5.61, 20.215], [4.67, 9.257, 21.917], [6.175, 7.7, 15.655], [2.131, 2.255, 24.142], [0.615, 5.847, 16.01], [1.016, 7.507, 24.418], [8.852, 9.26, 25.52], [4.644, 7.76, 17.241], [7.376, 5.762, 24.141], [10.018, 4.495, 12.902], [0.443, 2.217, 20.032], [7.707, 7.511, 25.955], [6.261, 4.012, 24.439], [10.102, 9.261, 23.933], [3.808, 7.831, 14.195], [0.756, 0.591, 22.171], [5.432, 3.48, 18.436], [1.192, 3.562, 11.829], [3.4, 2.468, 16.91], [8.766, 7.596, 22.053], [5.706, 5.204, 13.259], [7.184, 7.405, 20.354], [2.072, 1.928, 15.04], [7.052, 0.558, 18.563], [5.64, 9.72, 14.657], [4.197, 5.897, 16.568], [10.459, 2.327, 15.456], [3.422, 0.379, 21.663], [3.466, 7.631, 21.631], [7.795, 3.279, 14.99], [4.664, 1.169, 18.25], [7.075, 3.097, 12.391], [2.919, 5.518, 20.263], [3.044, 2.897, 13.148], [9.894, 4.295, 18.95], [9.471, 4.418, 16.574], [1.965, 4.51, 15.208], [4.546, 9.716, 16.739], [8.578, 2.106, 17.243], [3.386, 3.886, 22.24], [3.462, 4.483, 18.264], [7.753, 6.273, 16.571], [6.324, 7.387, 18.19], [1.83, 8.816, 13.586], [5.19, 4.074, 10.914], [3.656, 5.63, 14.094], [1.521, 7.594, 15.979], [0.936, 9.209, 17.45], [5.939, 3.926, 22.122], [1.152, 6.462, 13.63], [4.322, 1.304, 11.903], [9.668, 6.896, 17.377], [1.692, 10.326, 15.718]]}, "structure_after_r2SCAN": {"cell_angstrom": [10.5, 10.5, 31.0], "elements": "O Si Si Si O O O Si O O O O O O O Si O O Si Si O O Si O O Si O O Si O Si O Si O Si O O O Si O O O O O Si Si O O O Si O O O O Si O O Si O O O O O Si O Si O Si Si Si O O O O Hf O O O Hf Hf O Hf O Hf Hf O O Hf O O O O Hf O O O O Hf Hf O O O Hf O O Hf O O O O Hf O Hf Hf O O Hf Hf Hf O O O O O O O O O Hf O O Hf Hf Hf Hf O O O O Hf O O O O Th O O O Th Th O Th O O O O O Th O O O Th O O O O O Th Th O Th O Th O Th O O Th O O", "tags": "000101011001010100111011011100010111100000010000100101010111101011000101121212111112222212121112122222221121222112121211212212111121221211222111111111111111111111111111111111111111", "positions_angstrom": [[7.743, 0.365, 5.373], [9.655, 6.299, 7.992], [7.18, 1.645, 6.248], [8.382, 6.716, 10.881], [1.966, 5.513, 5.575], [2.844, 4.15, 9.515], [10.245, 7.582, 7.207], [2.334, 9.364, 10.191], [2.392, 1.895, 10.67], [6.762, 8.245, 5.179], [7.498, 1.3, 7.826], [9.419, 6.924, 12.102], [8.402, 5.485, 7.341], [3.485, 0.058, 13.543], [0.429, 5.288, 7.914], [8.016, 0.398, 17.225], [3.124, 0.401, 6.6], [3.268, 7.054, 7.338], [10.041, 5.986, 13.248], [7.229, 2.185, 13.709], [6.339, 9.866, 12.389], [9.973, 4.476, 5.622], [3.912, 5.026, 10.437], [3.716, 10.131, 10.612], [5.882, 6.712, 7.166], [6.395, 4.464, 11.92], [7.49, 8.043, 10.876], [7.07, 10.365, 9.942], [1.796, 0.036, 7.47], [5.55, 1.588, 6.049], [4.544, 6.226, 7.924], [2.148, 8.171, 11.249], [3.195, 3.532, 8.016], [9.237, 6.603, 9.511], [9.012, 2.838, 15.891], [0.514, 1.349, 12.92], [9.362, 10.038, 17.397], [1.057, 1.199, 8.364], [6.973, 10.341, 8.375], [4.412, 6.795, 5.039], [4.245, 4.676, 7.542], [9.366, 8.758, 5.188], [4.045, 2.17, 8.125], [3.064, 5.335, 11.758], [7.913, 9.271, 5.768], [8.308, 4.665, 5.944], [7.144, 5.593, 5.14], [2.264, 9.379, 8.515], [9.333, 6.142, 14.703], [2.872, 6.86, 5.76], [5.365, 10.351, 8.017], [4.529, 6.258, 9.555], [7.734, 9.245, 7.417], [10.226, 9.504, 13.737], [6.051, 6.814, 5.554], [10.442, 2.4, 10.386], [7.751, 3.126, 5.918], [7.505, 9.608, 11.302], [8.953, 10.226, 11.644], [0.988, 10.279, 10.549], [8.444, 1.136, 13.639], [1.903, 3.441, 7.004], [7.438, 5.418, 11.129], [0.908, 4.65, 6.481], [5.773, 1.522, 13.937], [9.709, 0.333, 12.98], [0.64, 10.018, 6.498], [0.274, 8.526, 6.007], [4.538, 0.976, 7.167], [1.009, 1.285, 9.971], [1.712, 7.989, 5.37], [7.136, 0.043, 15.927], [5.815, 0.153, 22.255], [1.92, 5.452, 24.029], [9.736, 1.878, 21.693], [9.894, 1.956, 23.822], [1.159, 4.711, 17.735], [1.921, 8.952, 24.032], [4.278, 1.996, 21.748], [4.16, 5.294, 21.728], [5.655, 1.689, 20.258], [9.714, 5.629, 21.804], [8.575, 0.189, 21.965], [3.387, 8.951, 25.429], [6.051, 0.208, 24.327], [7.166, 1.959, 24.03], [4.639, 5.457, 23.845], [6.051, 7.206, 24.328], [8.188, 2.294, 20.384], [4.682, 0.205, 25.802], [7.682, 4.74, 18.429], [7.497, 3.708, 25.846], [9.763, 8.965, 21.601], [8.119, 4.923, 20.846], [2.384, -0.111, 18.458], [7.164, 8.958, 24.032], [8.338, 9.026, 20.119], [3.387, 1.95, 25.429], [8.644, 1.956, 25.41], [9.936, 7.206, 25.777], [7.496, 0.209, 25.845], [9.892, 5.455, 23.822], [3.386, 5.451, 25.427], [4.638, 8.956, 23.846], [0.639, 7.217, 22.126], [7.11, 0.187, 20.556], [2.239, 7.2, 25.845], [0.013, 3.724, 22.082], [2.239, 3.701, 25.845], [4.682, 7.202, 25.802], [0.807, 0.201, 24.31], [3.146, 2.02, 19.864], [1.808, 7.02, 20.201], [0.807, 3.701, 24.307], [0.766, 8.956, 20.046], [2.238, 0.201, 25.85], [6.575, 3.622, 19.974], [8.644, 5.455, 25.41], [1.746, 0.526, 20.217], [2.907, 7.452, 18.473], [9.937, 3.703, 25.778], [5.624, 9.144, 20.169], [9.934, 0.206, 25.778], [4.682, 3.705, 25.803], [5.746, 7.218, 22.17], [4.64, 1.958, 23.846], [0.058, 5.866, 19.964], [5.356, 5.315, 20.086], [4.499, 8.966, 21.802], [6.179, 7.572, 15.56], [1.922, 1.95, 24.031], [0.562, 5.696, 15.968], [0.806, 7.202, 24.307], [8.643, 8.956, 25.41], [4.518, 7.586, 17.118], [7.166, 5.456, 24.03], [9.971, 4.455, 12.779], [0.282, 1.902, 19.917], [7.497, 7.206, 25.844], [6.051, 3.707, 24.328], [9.892, 8.956, 23.822], [3.788, 7.756, 14.204], [0.588, 0.283, 22.062], [5.338, 3.209, 18.328], [1.195, 3.526, 11.799], [3.274, 2.293, 16.869], [8.585, 7.314, 21.949], [5.708, 5.12, 13.218], [7.013, 7.098, 20.248], [2.006, 1.792, 14.971], [6.968, 0.367, 18.474], [5.601, 9.583, 14.579], [4.24, 5.677, 16.433], [10.381, 2.197, 15.427], [3.256, 0.073, 21.558], [3.27, 7.352, 21.538], [7.735, 3.182, 14.923], [4.533, 0.941, 18.172], [7.063, 3.024, 12.302], [2.722, 5.222, 20.179], [3.042, 2.84, 13.117], [9.803, 3.984, 18.866], [9.405, 4.293, 16.526], [1.934, 4.377, 15.148], [4.512, 9.556, 16.677], [8.488, 2.012, 17.206], [3.221, 3.608, 22.154], [3.402, 4.314, 18.142], [7.696, 6.177, 16.491], [6.173, 7.179, 18.095], [1.826, 8.755, 13.492], [5.173, 4.034, 10.862], [3.633, 5.523, 14.085], [1.6, 7.366, 15.977], [0.824, 9.006, 17.322], [5.754, 3.641, 22.018], [1.096, 6.4, 13.567], [4.33, 1.281, 11.864], [9.661, 6.868, 17.226], [1.638, 10.154, 15.595]]}, "run_times": ["melt and quench of 2 cells with the learned potential PET-MAD, 64 runs (180 atoms): 2,198 to 5,347 s each on 4 vCPUs (AMD EPYC, Intel Xeon).", "r²SCAN relaxation, 127 runs (180 atoms): 214 to 1,680 s each on 16 vCPUs (AMD EPYC, Intel Xeon).", "HSE06 single point, 4 runs (180 atoms): 546 to 1,137 s each on 16 vCPUs (AMD EPYC, Intel Xeon)."]}